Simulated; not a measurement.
{"series": "Permittivity and gap: rock-salt MgO with n times 1 Be for Mg, with its cations in a quasi-random order, as a (001) film at −1% biaxial strain", "what_changes": "the share", "about": "These values are gathered from the members' own records, and the series may have further members that aren't given here. A pair of members is compared in the methods that have both. The methods disagree on it if two put it in opposite orders, each by more than any stated margin, and it's otherwise too close to tell if one is within that margin. Signs are counted likewise. A percentage is null where the mean size is within the margin. Agreement between methods doesn't show that they're right.", "quantities": [{"quantity": "1000 over the static permittivity normal to the film", "methods_and_checks": [{"for": ["n = 0"], "about": "DFT in VASP at 0 K, in small ordered cells, from structures that the learned potential PET-MAD proposed. Each functional has its own relaxations. Of the checks against measurements that bear on such cells, r²SCAN+rVV10 passed 2 and missed 1, as the members' records say. Measured films of about Mg₁₃Be₃O₁₆ have a permittivity of 18 (Lee and others), nearly twice MgO's, which this method misses: r²SCAN+rVV10 gives about 9.6, against MgO's 9.5."}, {"for": ["n = 1 in 16 formula units, Mg₁₅BeO₁₆", "n = 2 in 16 formula units, Mg₁₄Be₂O₁₆", "n = 4 in 16 formula units, Mg₁₂Be₄O₁₆"], "about": "DFT in VASP at 0 K, in small ordered cells, from structures that the learned potential PET-MAD proposed. Each functional has its own relaxations. Of the checks against measurements that bear on such cells, r²SCAN+rVV10 passed 2 and missed 2, as the members' records say. It missed the check of changes with doping and alloying. A doped cell is one arrangement in one shape of cell, either of which can decide the sign of a change. Measured films of about Mg₁₃Be₃O₁₆ have a permittivity of 18 (Lee and others), nearly twice MgO's, which this method misses: r²SCAN+rVV10 gives about 9.6, against MgO's 9.5."}], "members": [{"member": "n = 0", "r²SCAN+rVV10": 96.3, "PBEsol": 89.1, "LDA": 96.3}, {"member": "n = 1 in 16 formula units, Mg₁₅BeO₁₆", "note": "By formal charges, its ions' shifts give a polarisation in µC/cm² of 10.7 in r²SCAN+rVV10, 10.4 in PBEsol and 9.8 in the LDA.", "r²SCAN+rVV10": 93.6, "PBEsol": 87.1, "LDA": 92.3}, {"member": "n = 2 in 16 formula units, Mg₁₄Be₂O₁₆", "note": "By formal charges, its ions' shifts give a polarisation in µC/cm² of 19.4 in r²SCAN+rVV10, 18.9 in PBEsol and 18.3 in the LDA.", "r²SCAN+rVV10": 98.0, "PBEsol": 91.4, "LDA": 96.6}, {"member": "n = 4 in 16 formula units, Mg₁₂Be₄O₁₆", "note": "As the cell repeats, its added Be atoms form endless rows of sites under 4 Å apart. By formal charges, its ions' shifts give a polarisation in µC/cm² of 51.1 in r²SCAN+rVV10, 49.7 in PBEsol and 48.5 in the LDA.", "r²SCAN+rVV10": 92.9, "PBEsol": 86.9, "LDA": 92.8}], "agreement": {"margin": 0.8, "all methods": {"on_each_member's_sign": {"agree": 4, "disagree": 0}, "on_each_pair's_order": {"agree": 4, "disagree": 0, "too_close_to_tell": 2}}, "PBEsol against r²SCAN+rVV10": {"on_each_member's_sign": {"agree": 4, "disagree": 0}, "on_each_pair's_order": {"agree": 5, "disagree": 0, "too_close_to_tell": 1}, "mean_difference": -6.57, "mean_absolute_difference_as_percent_of_the_mean_size": 6.9, "mean_absolute_difference_in_changes_between_members_as_percent_of_their_mean_size": 20.6}, "LDA against r²SCAN+rVV10": {"on_each_member's_sign": {"agree": 4, "disagree": 0}, "on_each_pair's_order": {"agree": 4, "disagree": 0, "too_close_to_tell": 2}, "mean_difference": -0.7, "mean_absolute_difference_as_percent_of_the_mean_size": 0.7, "mean_absolute_difference_in_changes_between_members_as_percent_of_their_mean_size": 30.0}}}, {"quantity": "1000 over the mean static permittivity", "methods_and_checks": [{"for": ["n = 0"], "about": "DFT in VASP at 0 K, in small ordered cells, from structures that the learned potential PET-MAD proposed. Each functional has its own relaxations. Of the checks against measurements that bear on such cells, r²SCAN+rVV10 passed 2 and missed 1, as the members' records say. Measured films of about Mg₁₃Be₃O₁₆ have a permittivity of 18 (Lee and others), nearly twice MgO's, which this method misses: r²SCAN+rVV10 gives about 9.6, against MgO's 9.5."}, {"for": ["n = 1 in 16 formula units, Mg₁₅BeO₁₆", "n = 2 in 16 formula units, Mg₁₄Be₂O₁₆", "n = 4 in 16 formula units, Mg₁₂Be₄O₁₆"], "about": "DFT in VASP at 0 K, in small ordered cells, from structures that the learned potential PET-MAD proposed. Each functional has its own relaxations. Of the checks against measurements that bear on such cells, r²SCAN+rVV10 passed 2 and missed 2, as the members' records say. It missed the check of changes with doping and alloying. A doped cell is one arrangement in one shape of cell, either of which can decide the sign of a change. Measured films of about Mg₁₃Be₃O₁₆ have a permittivity of 18 (Lee and others), nearly twice MgO's, which this method misses: r²SCAN+rVV10 gives about 9.6, against MgO's 9.5."}], "members": [{"member": "n = 0", "r²SCAN+rVV10": 109.4, "PBEsol": 102.1, "LDA": 109.5}, {"member": "n = 1 in 16 formula units, Mg₁₅BeO₁₆", "note": "By formal charges, its ions' shifts give a polarisation in µC/cm² of 10.7 in r²SCAN+rVV10, 10.4 in PBEsol and 9.8 in the LDA.", "r²SCAN+rVV10": 102.7, "PBEsol": 95.8, "LDA": 100.0}, {"member": "n = 2 in 16 formula units, Mg₁₄Be₂O₁₆", "note": "By formal charges, its ions' shifts give a polarisation in µC/cm² of 19.4 in r²SCAN+rVV10, 18.9 in PBEsol and 18.3 in the LDA.", "r²SCAN+rVV10": 103.9, "PBEsol": 97.2, "LDA": 101.3}, {"member": "n = 4 in 16 formula units, Mg₁₂Be₄O₁₆", "note": "As the cell repeats, its added Be atoms form endless rows of sites under 4 Å apart. By formal charges, its ions' shifts give a polarisation in µC/cm² of 51.1 in r²SCAN+rVV10, 49.7 in PBEsol and 48.5 in the LDA.", "r²SCAN+rVV10": 104.0, "PBEsol": 97.3, "LDA": 101.0}], "agreement": {"margin": 0.8, "all methods": {"on_each_member's_sign": {"agree": 4, "disagree": 0}, "on_each_pair's_order": {"agree": 5, "disagree": 0, "too_close_to_tell": 1}}, "PBEsol against r²SCAN+rVV10": {"on_each_member's_sign": {"agree": 4, "disagree": 0}, "on_each_pair's_order": {"agree": 5, "disagree": 0, "too_close_to_tell": 1}, "mean_difference": -6.9, "mean_absolute_difference_as_percent_of_the_mean_size": 6.6, "mean_absolute_difference_in_changes_between_members_as_percent_of_their_mean_size": 9.9}, "LDA against r²SCAN+rVV10": {"on_each_member's_sign": {"agree": 4, "disagree": 0}, "on_each_pair's_order": {"agree": 5, "disagree": 0, "too_close_to_tell": 1}, "mean_difference": -2.05, "mean_absolute_difference_as_percent_of_the_mean_size": 2.0, "mean_absolute_difference_in_changes_between_members_as_percent_of_their_mean_size": 46.5}}}, {"quantity": "the permittivity between fields of ±1 MV/cm normal to the film", "methods_and_checks": [{"for": ["n = 0"], "about": "DFT in VASP at 0 K, in small ordered cells, from structures that the learned potential PET-MAD proposed. Each functional has its own relaxations. For such cells it has no check against measurements."}, {"for": ["n = 1 in 16 formula units, Mg₁₅BeO₁₆", "n = 2 in 16 formula units, Mg₁₄Be₂O₁₆", "n = 4 in 16 formula units, Mg₁₂Be₄O₁₆"], "about": "DFT in VASP at 0 K, in small ordered cells, from structures that the learned potential PET-MAD proposed. Each functional has its own relaxations. For such cells it has no check against measurements. A doped cell is one arrangement in one shape of cell, either of which can decide the sign of a change."}], "members": [{"member": "n = 0", "r²SCAN+rVV10": 10.3, "PBEsol": 11.2, "LDA": 10.4}, {"member": "n = 1 in 16 formula units, Mg₁₅BeO₁₆", "r²SCAN+rVV10": 10.7, "PBEsol": 11.5, "LDA": 10.8}, {"member": "n = 2 in 16 formula units, Mg₁₄Be₂O₁₆", "r²SCAN+rVV10": 10.2, "PBEsol": 11.0, "LDA": 10.4}, {"member": "n = 4 in 16 formula units, Mg₁₂Be₄O₁₆", "note": "As the cell repeats, its added Be atoms form endless rows of sites under 4 Å apart.", "r²SCAN+rVV10": 10.8, "PBEsol": 11.5, "LDA": 10.8}], "agreement": {"margin": 0.3, "all methods": {"on_each_member's_sign": {"agree": 4, "disagree": 0}, "on_each_pair's_order": {"agree": 2, "disagree": 0, "too_close_to_tell": 4}}, "PBEsol against r²SCAN+rVV10": {"on_each_member's_sign": {"agree": 4, "disagree": 0}, "on_each_pair's_order": {"agree": 2, "disagree": 0, "too_close_to_tell": 4}, "mean_difference": 0.8, "mean_absolute_difference_as_percent_of_the_mean_size": 7.6, "mean_absolute_difference_in_changes_between_members_as_percent_of_their_mean_size": 27.3}, "LDA against r²SCAN+rVV10": {"on_each_member's_sign": {"agree": 4, "disagree": 0}, "on_each_pair's_order": {"agree": 4, "disagree": 0, "too_close_to_tell": 2}, "mean_difference": 0.1, "mean_absolute_difference_as_percent_of_the_mean_size": 1.0, "mean_absolute_difference_in_changes_between_members_as_percent_of_their_mean_size": 27.3}}}, {"quantity": "the gap, in eV", "methods_and_checks": [{"for": ["n = 0"], "about": "DFT in VASP at 0 K, in small ordered cells, from structures that the learned potential PET-MAD proposed. Each functional has its own relaxations, but for the hybrids and any G₀W₀, which are on the r²SCAN+rVV10 structures. Of the checks against measurements that bear on such cells, HSE06 passed 1 and missed none, as the members' records say."}, {"for": ["n = 1 in 16 formula units, Mg₁₅BeO₁₆", "n = 2 in 16 formula units, Mg₁₄Be₂O₁₆", "n = 4 in 16 formula units, Mg₁₂Be₄O₁₆"], "about": "DFT in VASP at 0 K, in small ordered cells, from structures that the learned potential PET-MAD proposed. Each functional has its own relaxations, but for the hybrids and any G₀W₀, which are on the r²SCAN+rVV10 structures. Of the checks against measurements that bear on such cells, HSE06 passed 1 and missed none, as the members' records say. A doped cell is one arrangement in one shape of cell, either of which can decide the sign of a change."}], "members": [{"member": "n = 0", "r²SCAN+rVV10": 5.87, "PBEsol": 4.76, "LDA": 5.17, "HSE06": 6.79, "dielectric-dependent hybrid": 8.25}, {"member": "n = 1 in 16 formula units, Mg₁₅BeO₁₆", "r²SCAN+rVV10": 5.73, "PBEsol": 4.65, "LDA": 5.07, "HSE06": 6.65, "dielectric-dependent hybrid": 8.08}, {"member": "n = 2 in 16 formula units, Mg₁₄Be₂O₁₆", "r²SCAN+rVV10": 5.63, "PBEsol": 4.58, "LDA": 4.99, "HSE06": 6.57, "dielectric-dependent hybrid": 7.99}, {"member": "n = 4 in 16 formula units, Mg₁₂Be₄O₁₆", "note": "As the cell repeats, its added Be atoms form endless rows of sites under 4 Å apart.", "r²SCAN+rVV10": 5.59, "PBEsol": 4.57, "LDA": 4.93, "HSE06": 6.57, "dielectric-dependent hybrid": 8.0}], "agreement": {"margin": 0.02, "all methods": {"on_each_member's_sign": {"agree": 4, "disagree": 0}, "on_each_pair's_order": {"agree": 5, "disagree": 0, "too_close_to_tell": 1}}, "PBEsol against r²SCAN+rVV10": {"on_each_member's_sign": {"agree": 4, "disagree": 0}, "on_each_pair's_order": {"agree": 5, "disagree": 0, "too_close_to_tell": 1}, "mean_difference": -1.06, "mean_absolute_difference_as_percent_of_the_mean_size": 18.7, "mean_absolute_difference_in_changes_between_members_as_percent_of_their_mean_size": 31.9}, "LDA against r²SCAN+rVV10": {"on_each_member's_sign": {"agree": 4, "disagree": 0}, "on_each_pair's_order": {"agree": 6, "disagree": 0}, "mean_difference": -0.665, "mean_absolute_difference_as_percent_of_the_mean_size": 11.7, "mean_absolute_difference_in_changes_between_members_as_percent_of_their_mean_size": 19.1}, "HSE06 against r²SCAN+rVV10": {"on_each_member's_sign": {"agree": 4, "disagree": 0}, "on_each_pair's_order": {"agree": 5, "disagree": 0, "too_close_to_tell": 1}, "mean_difference": 0.94, "mean_absolute_difference_as_percent_of_the_mean_size": 16.5, "mean_absolute_difference_in_changes_between_members_as_percent_of_their_mean_size": 21.3}, "dielectric-dependent hybrid against r²SCAN+rVV10": {"on_each_member's_sign": {"agree": 4, "disagree": 0}, "on_each_pair's_order": {"agree": 5, "disagree": 0, "too_close_to_tell": 1}, "mean_difference": 2.38, "mean_absolute_difference_as_percent_of_the_mean_size": 41.6, "mean_absolute_difference_in_changes_between_members_as_percent_of_their_mean_size": 21.3}}}]}